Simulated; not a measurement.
{"formula": "AgAlSnS4", "space_group": "I-4", "property": "orbital make-up of the electronic states", "method": {"name": "r²SCAN, with Löwdin's projections of the states", "program": "our DFT code", "known_error": "In our tests on 61 crystals, our DFT code and VASP agreed within 0.05 eV on a centre and 1 point on a share nine times in ten, but another choice of orbitals often changes a share by 10 to 60% of itself, and typically moves a centre by 0.1 eV, or by 0.3 for an early metal's d and 0.7 for a metal's p."}, "notes": ["Our DFT code projects the states on free atoms' orbitals, made orthogonal by Löwdin's method, and our own script averages over energy, so counts and shares are approximate.", "A shell's centre is the mean energy of the middle 80% of its filled states, over all its element's atoms, and its marks are the means around their 10% and 90% points. Its count includes its share of the bonds, so a formally empty shell has one too.", "Energies are from the valence-band top, and states are counted down to −12 eV, or −17 for Al 3p, Sn 5s, Sn 5p and S 3p. A shell may have gaps between its marks, so its centre is a mean and needn't be a level. Weight in a distant band can pull a mark far out, and the centre too.", "The shares of the highest filled and the lowest empty state are means over any states that are degenerate with them. Those within 0.3 eV can differ, since a flatter band nearby can outweigh that state.", "The rest of the states lies in shells that aren't named, such as most elements' outer s, or in no orbital, as between the atoms. At the lowest empty state it is so large that the named shells are a poor description. Most metals' empty p shells aren't projected on, so their neighbours' counts and shares take in part of that weight.", "These states are calculated without spin–orbit coupling, which would split Sn 5p.", "The remaining notes are on the crystal's structure and ground state.", "r²SCAN puts Cu's and Ag's filled d levels too high, so such a compound's gap is typically 0.6 to 1.1 eV too narrow, and can close."], "structure": {"cell": {"a": 5.787, "c": 10.107}, "sites": [["Ag", "2a", 0, 0, 0], ["Al", "2c", 0, 0.5, 0.25], ["Sn", "2b", 0, 0, 0.5], ["S", "8g", 0.2292, 0.2493, 0.3603]], "relaxed_in": "r²SCAN", "starting_structure": "a calculated one, made by putting other elements into a structure from the Materials Project or the Crystallography Open Database and relaxing it with the learned potential PET-OMat"}, "values": {"filled_shells": {"Ag 4d": {"electrons_per_atom": 9.8, "centre_eV": -2.42, "lower_mark_eV": -3.7, "upper_mark_eV": -0.6}, "Al 3p": {"electrons_per_atom": 1.6, "centre_eV": null, "lower_mark_eV": null, "upper_mark_eV": -1.7}, "Sn 5s": {"electrons_per_atom": 1.2, "centre_eV": -8.2, "lower_mark_eV": -13.4, "upper_mark_eV": -5.2}, "Sn 5p": {"electrons_per_atom": 1.9, "centre_eV": null, "lower_mark_eV": null, "upper_mark_eV": -1.7}, "S 3p": {"electrons_per_atom": 4.7, "centre_eV": -2.4, "lower_mark_eV": -5.0, "upper_mark_eV": -0.4}}, "shares_within_0.3_eV_of_the_valence_band_top_percent": {"S 3p": 69, "Ag 4d": 26, "Al 3p": 1, "Sn 5p": 1, "the rest": 3}, "shares_within_0.3_eV_of_the_conduction_band_bottom_percent": {"S 3p": 34, "Sn 5s": 25, "Ag 4d": 2, "Sn 5p": 1, "the rest": 39}, "shares_of_the_highest_filled_state_percent": {"S 3p": 71, "Ag 4d": 27, "the rest": 2}, "shares_of_the_lowest_empty_state_percent": {"S 3p": 29, "Sn 5s": 24, "Ag 4d": 1, "the rest": 45}}, "ground_state": {"method": "r²SCAN", "program": "our DFT code", "energy_above_hull_meV_per_atom": 28, "magnetic_order": "none"}, "notes_on_the_results": {"notes": ["Part of Al 3p lies far down, among the s bands, which pull its lower mark down to −12.7 eV, and can pull its centre too, which comes out at −6.39 eV, so neither is given as a value.", "Part of Sn 5p lies far down, among the s bands, which pull its lower mark down to −12.5 eV, and can pull its centre too, which comes out at −5.47 eV, so neither is given as a value."]}, "run_times": {"this_property": ["Our DFT code, r²SCAN single point with density of states (7 atoms, 5×5×5 k-mesh, 11×11×11 k-mesh for the density of states): 15 s on 16 vCPUs (Intel Xeon)."]}}